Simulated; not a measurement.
{"formula": "Pd2AuBi", "space_group": "P4/mmm", "property": "relaxed structure and formation energy", "method": {"name": "r²SCAN", "program": "dft", "known_error": "On compounds other than oxides and halides in our tests, it missed measured formation enthalpies by 0.06 eV per atom and volumes by 1.6% on average. Its competing phases and elements may have used any of our builds. Put on one zero, their energies agreed within 0.13 meV per atom in nine of ten, but about one magnetic run in fifty ended in another state."}, "notes": ["A learned potential took the relaxation's first steps, and DFT finished it. No distortion of lower symmetry was looked for, except any that an order of spins or orbitals brings, so the crystal may be unstable against one.", "The values with spin–orbit coupling rest on a further run, with no atom moved. All the others leave it out. In our tests on four compounds of Pb, formation energies lay 0.12 eV per atom below measured enthalpies on average without the coupling, and 0.03 below with it.", "The hull is built from a list of measured and predicted phases of these elements, in the same method. Most of those were relaxed by a learned potential and then loosely by DFT, which in a few left the potential's cell as it was.", "In our tests the cohesive energies of 22 transition metals missed by 0.4 eV per atom on average, and a compound carries its elements' errors in proportion.", "Without spin–orbit coupling, which lowers free atoms of Tl, Pb, Bi and Po, the cohesive energy is too high.", "The states at the Fermi level are averaged over about 0.1 eV.", "The formation energy is relative to fcc Pd (ferromagnetic in r²SCAN, unlike the real metal; the moments lower that metal by about 10 meV per Pd atom), fcc Au and rhombohedral Bi."], "structure": {"cell": {"a": 4.684, "c": 3.349}, "sites": [["Pd", "2e", 0, 0.5, 0.5], ["Au", "1a", 0, 0, 0], ["Bi", "1c", 0.5, 0.5, 0]], "relaxed_in": "r²SCAN", "before_relaxation": {"source": "a calculated one from the Alexandria database", "space_group": "P4/mmm", "cell": {"a": 4.53, "c": 3.676}, "sites": [["Pd", "2e", 0, 0.5, 0.5], ["Au", "1a", 0, 0, 0], ["Bi", "1c", 0.5, 0.5, 0]]}}, "values": {"formation_energy_eV_per_atom": -0.109, "energy_above_hull_meV_per_atom": 105, "cohesive_energy_eV_per_atom": 3.59, "band_gap_eV": 0.0, "states_at_fermi_level_per_eV_per_atom": 0.62, "unenhanced_sommerfeld_coefficient_mJ_per_K2_per_mol_of_atoms": 1.46, "density_g_per_cm3": 13.99, "volume_Å3_per_atom": 18.37, "magnetic_order": "none", "formation_energy_with_spin_orbit_eV_per_atom": -0.062, "band_gap_with_spin_orbit_eV": 0.0, "states_at_fermi_level_with_spin_orbit_per_eV_per_atom": 0.54, "dimensions_of_bonding": 3, "is_polar": false, "nearest_neighbours_Å": {"Pd–Au": 2.88, "Pd–Bi": 2.88}, "neighbours": {"Pd": "4 Au at 2.88 Å, 4 Bi at 2.88 Å and 6 Pd (4 at 3.31 and 2 at 3.35 Å)", "Au": "8 Pd at 2.88 Å, 4 Bi at 3.31 Å and 2 Au at 3.35 Å", "Bi": "8 Pd at 2.88 Å, 4 Au at 3.31 Å and 2 Bi at 3.35 Å"}, "lowest_mixture_of_other_formulas": [{"formula": "Pd5Bi2", "space_group": "C2/m", "share_of_atoms": 0.365, "formation_energy_eV_per_atom": -0.256, "structure_is_from": "the Materials Project"}, {"formula": "Pd3Au8", "space_group": "C2/m", "share_of_atoms": 0.344, "formation_energy_eV_per_atom": -0.099, "structure_is_from": "Alexandria"}, {"formula": "PdBi", "space_group": "P6_3/mmc", "share_of_atoms": 0.292, "formation_energy_eV_per_atom": -0.298, "structure_is_from": "the Materials Project"}], "energy_above_that_mixture_meV_per_atom": 105}, "notes_on_the_results": {"notes": ["Another structure of this formula, one from the Materials Project in space group Fm-3m, lies 80 meV per atom below the crystal. That structure has a formation energy of −0.189 eV per atom and 18.2 Å³ per atom, and is listed with 4 atoms in its primitive cell. On its own mesh of k-points, that structure's gap is zero in r²SCAN.", "No lower state came from starting with parallel spins."]}, "run_times": {"relaxation_and_ground_state": ["The learned potential PET-MAD, first guess at the structure, which DFT may not use (4 atoms): 13 s on 4 vCPUs (AMD EPYC).", "r²SCAN single point, 4 runs (4 atoms): from 9 s (128 k-points, spin-polarised) to 14 s (432 k-points, spin-polarised, light settings) on 4 vCPUs (Intel Xeon), summing to 43 s.", "r²SCAN relaxation (4 atoms, 490 k-points, 7 steps): 22 s on 4 vCPUs (Intel Xeon).", "r²SCAN relaxation (4 atoms, 2,880 k-points, 8 steps): 17 s on 16 vCPUs (Intel Xeon).", "r²SCAN single point with band energies (4 atoms, 588 k-points, bands at 284 k-points): 15 s on 4 vCPUs (Intel Xeon).", "r²SCAN single point with density of states (4 atoms, 1,728 k-points): 20 s on 4 vCPUs (Intel Xeon).", "r²SCAN+SOC single point with density of states (4 atoms, 1,728 k-points): 23 s on 16 vCPUs (Intel Xeon).", "Together these used 18 vCPU-minutes."]}}